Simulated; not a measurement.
{"title": "SiF₂ leaving (*Ge)SiF₃, on Ge(111), with one H on each top Ge atom", "sort": "elimination of a divalent product", "process": "chemical etching, by neutral molecules or atoms in a vacuum, with no ions, light or solvent", "equation": "(*Ge)SiF₃ → *GeF + SiF₂(g)", "notation": "A star marks an atom that is bound to the rest of the solid, a dot a dangling bond, and (g) one molecule or atom in the gas.", "surface": "Ge(111), with one H on each top Ge atom. In place of one H, a further Si atom with F, F and F was bound to the surface.", "series": [{"series": "A surface atom hands back one end group and leaves with two (the surface: Ge(111), with one H on each top Ge atom; the site: 1; the atom's bonds to the solid: 1; the added atom: Si; the group that moves: F)", "what_changes": "the atom's end groups", "here": "F₃"}, {"series": "A surface atom hands back one end group and leaves with two (the surface: Ge(111), with one H on each top Ge atom; the site: 1; the atom's end groups: X₃; the atom's bonds to the solid: 1; the added atom: Si; the group that moves: X)", "what_changes": "the halogen X", "here": "F"}], "method": {"slab": "The slab was cut from the bulk crystal, with 3 bilayers and an H-capped back. The lowest bilayer and its H are held. For this record DFT relaxed all but the 27 held atoms of the slab's 75 (Ge₅₄SiH₁₇F₃), in a periodic cell of 12.00 by 12.00 Å at 120° (1.25 nm²) that is 27.5 Å high. The cell's sides and the held atoms' places were set beforehand, with our DFT code, another plane-wave PAW code.", "dft": "Plane-wave PAW DFT in VASP 6.6.1, with a cutoff of 500 eV, a 2×2 mesh of k-points shifted from Γ by 0.5 and 0.5 of a step, Gaussian smearing of 0.01 eV and a dipole correction. Each gas is one molecule in a box, at the same cutoff. The PAW datasets are VASP's F_GW_new, Ge_GW, Ge_d, H_GW and Si, whose projectors are applied in real space on slabs. Of an element's two, the one with the d shell as valence is for its atoms in the bonds that the search named, those that leave, those bound to N, O or F before the step, and a gas's. Structures were converged on r²SCAN+rVV10's own forces, to 0.03 eV/Å unless a doubt says otherwise, by our optimiser, in which a learned potential only chooses the next point. Each energy is then a single point from a fresh start, with its total moment held at a whole number. Where a closed shell on a slab had orbitals that polarise easily, or a narrow gap, a start with opposed moments was tried too, and a triplet if that won, if the gap was narrow or, in r²SCAN+rVV10, if one atom had filled and empty levels close together. A molecule with a small gap was tried at other total moments. Other methods began from r²SCAN+rVV10's moments, and on a slab kept an open shell's total. The lowest state is given, and that search can miss a lower one. The values in HSE06-D3(BJ), rev-vdW-DF2 and RPBE are such single points on r²SCAN+rVV10's structures, and not those methods' own minima or saddles. RPBE has no dispersion term, so can put a state that dispersion binds, as it does a large adsorbed molecule, far too high. Short launches in RPBE start each run, seed its spins, and print the charges of r²SCAN+rVV10's orbitals, which they then hold still. Their energies and forces, of which VASP can warn, aren't used. HSE06's exact exchange is on VASP's coarser grid (PRECFOCK = Fast), which by an estimate puts about 1% of such cases off by 0.02 to 0.05 eV, or over 10% of a small value.", "search": "Paths were searched with the potential PET-MAD (PET-MAD-S 1.6, learned from r²SCAN without spin), with D3(BJ) added. From 3 choices of reacting atoms it relaxed 112 poses with the bonds half made, tried to climb from 20 of them to saddles, and drove the bonds from 10 other starts, and found 14 paths, repeats included. 6 of the lowest paths were then tried in DFT. The record gives the lowest, preferring those without side reactions. Each saddle has a negative curvature in DFT, and was followed down on both sides. A lower path, or another reaction altogether, may exist. Beside those counts, a second search from 35 new starts, with another learned potential, offered DFT two further paths. The lowest product was also sought by a second search, from new starts.", "clusters": "A value “on a cluster” is the slab's in HSE06-D3(BJ), plus the named method's less HSE06-D3(BJ)'s on H9F3Ge4Si, which is cut from each structure around the reacting atoms, with H on its 9 cut bonds. A gas is its own cluster. Those runs are PySCF's, all-electron and scalar-relativistic (X2C), with density fitting and no counterpoise correction. The functionals are in x2c-TZVPPall with added diffuse functions, and the VV10 and rVV10 terms are evaluated on densities that were converged without them. CCSD(T) is on restricted Hartree–Fock orbitals in x2c-TZVPPall, with a frozen core, and without the empty natural orbitals that MP2 and HSE06 hardly fill. MP2 adds those orbitals and the step to x2c-QZVPPall with diffuse functions, without extrapolating. Whatever the cluster leaves out, such as most of a molecule's binding by dispersion, stays the hybrid's. As a test of the cut, the change from r²SCAN+rVV10 to HSE06-D3(BJ) in the barrier differs by 0.03 eV between cluster and slab, or 1% of that value. In six steps of deposition, ωB97M-V's values on a cluster lay a mean 0.07 eV (6%) from its values on the whole slab in our DFT code, mostly binding more, and 0.19 eV (25%) for one adsorption.", "zero_point_terms": "They are harmonic, from the vibrations of 8 atoms at and around the reacting bonds, with all the others held. DFT's are from central differences of 0.03 Å, which soften the turning of an X–H, so that a free H₂'s or HF's reads up to about 200i cm⁻¹. "}, "known_errors": ["Against seven measured activation energies of eliminations from silanes, halodisilanes and germanes in the gas, r²SCAN+rVV10 with zero-point terms was off by 0.18 eV on average (8%), and missed our mark on the changes between like reactions (0.28 eV off, or about 100% of their mean size). On those molecules ωB97M-V (7%) and CCSD(T) (5%) met our marks. Taking SiF₂, SiCl₂, GeCl₂ or GeBr₂ out of a whole dimer on a perfect (100) terrace needed about twice the energy that their measured desorption temperatures imply (2.1 eV or 93% more, for an assumed prefactor of 10¹⁴ per second), which missed our mark, so a real face probably loses them by another route. These checks, and any counts of repeated searches, are from calculations in our DFT code, another code. The quickest 26 of 28 steps that were searched afresh in both codes had the same sort of outcome, though in one a search found only a part of the path. Their r²SCAN+rVV10 barriers and other energies differed by a mean 0.018 eV (under 2%), and by at most 0.05 eV but for two reaction energies (0.13 and 0.28 eV), whose searches probably found different products. The other 2 weren't compared.", "In a random 44 steps with a whole barrier, a harder search from another seed moved that by a mean 0.04 eV (3%), and lowered no highest saddle by over 0.05 eV, but in two it found only a barrier 0.3 or 0.5 eV (5 or 48%) higher. Of eight with a partial or stray path, it lowered one by 1.05 eV (75% of those barriers' mean). Of 11 with no barrier, it gave a saddle in one. ", "Energies are electronic ones, extrapolated to no smearing, with no zero-point, thermal or entropy terms and no spin–orbit coupling. They hold for this slab and coverage, and the slab's size wasn't varied for this case."], "doubts": ["Some of these results are doubtful; see the notes after them."], "reacting_bonds": {"mechanism_searched": "The reacting Si atom hands F to the Ge atom below it, and leaves.", "site_and_mechanism": "directly", "bonds_to_form": ["Ge46–F73"], "bonds_to_break": ["Si72–F73", "Si72–Ge46"]}, "outcome": "Two saddles were found on the path. The step's largest rise is from the surface before the step to the products apart.", "values": [{"quantity": "barrier", "definition": "The energy of saddle 2 less that of the surface before the step. It's the path's largest rise from a minimum to a later saddle.", "eV": {"r²SCAN+rVV10": 2.88, "CCSD(T) on a cluster": 2.82, "HSE06-D3(BJ)": 2.83, "rev-vdW-DF2": 2.47, "RPBE": 2.35, "ωB97M-V on a cluster": 2.57}, "agreement": "The slab's 3 methods with dispersion span 0.41 eV, or 14% of r²SCAN+rVV10's value.", "zero_point_term_to_add_eV": {"r²SCAN+rVV10": -0.08}}, {"quantity": "reverse barrier", "definition": "The energy of saddle 2 less that of the path's end. It's the largest such rise on the way back from the path's end.", "eV": {"r²SCAN+rVV10": 0.16, "CCSD(T) on a cluster": 0.14, "HSE06-D3(BJ)": 0.13, "rev-vdW-DF2": 0.12, "RPBE": -0.01, "ωB97M-V on a cluster": 0.13}, "agreement": "The slab's 3 methods with dispersion span 0.04 eV, or 25% of r²SCAN+rVV10's value.", "zero_point_term_to_add_eV": {"r²SCAN+rVV10": -0.02}}, {"quantity": "largest rise", "definition": "Each method's own largest rise from one state to a later one, between the reactants and the products, among the states that it calculated. In r²SCAN+rVV10 it's from the surface before the step to the products apart.", "eV": {"r²SCAN+rVV10": 3.11, "CCSD(T) on a cluster": 3.06, "HSE06-D3(BJ)": 3.11, "rev-vdW-DF2": 2.68, "RPBE": 2.36, "ωB97M-V on a cluster": 2.83}, "agreement": "The slab's 3 methods with dispersion span 0.43 eV, or 14% of r²SCAN+rVV10's value.", "zero_point_term_to_add_eV": {"r²SCAN+rVV10": -0.09}}, {"quantity": "reaction energy", "definition": "The energy of the products apart less that of the surface before the step. It's negative where the step releases energy. The surface after is the lowest of 2 relaxed forms.", "eV": {"r²SCAN+rVV10": 3.11, "CCSD(T) on a cluster": 3.06, "HSE06-D3(BJ)": 3.11, "rev-vdW-DF2": 2.68, "RPBE": 2.29, "ωB97M-V on a cluster": 2.83}, "agreement": "The slab's 3 methods with dispersion agree on the sign, and span 0.43 eV, or 14% of r²SCAN+rVV10's value. RPBE, without dispersion, has the same sign as r²SCAN+rVV10.", "zero_point_term_to_add_eV": {"r²SCAN+rVV10": -0.09}}, {"quantity": "reaction energy before anything leaves", "definition": "The energy of the path's end less that of the surface before the step.", "eV": {"r²SCAN+rVV10": 2.72, "CCSD(T) on a cluster": 2.68, "HSE06-D3(BJ)": 2.7, "rev-vdW-DF2": 2.35, "RPBE": 2.36, "ωB97M-V on a cluster": 2.44}, "agreement": "The slab's 3 methods with dispersion agree on the sign, and span 0.37 eV, or 14% of r²SCAN+rVV10's value. RPBE, without dispersion, has the same sign as r²SCAN+rVV10.", "zero_point_term_to_add_eV": {"r²SCAN+rVV10": -0.06}}, {"quantity": "desorption energy of what leaves", "definition": "The energy of the products apart less that of the path's end. It includes the surface's relaxation afterwards, and no barrier to it was searched for.", "eV": {"r²SCAN+rVV10": 0.38, "CCSD(T) on a cluster": 0.38, "HSE06-D3(BJ)": 0.41, "rev-vdW-DF2": 0.33, "RPBE": -0.08, "ωB97M-V on a cluster": 0.39}, "agreement": "The slab's 3 methods with dispersion agree on the sign, and span 0.08 eV, or 21% of r²SCAN+rVV10's value. RPBE, without dispersion, has the opposite sign to r²SCAN+rVV10.", "zero_point_term_to_add_eV": {"r²SCAN+rVV10": -0.03}}], "rate_constants": {"about": "log₁₀ of rates in s⁻¹ over one saddle at one site, by harmonic transition-state theory. Each takes its method's energies, and r²SCAN+rVV10's quantum vibrations of the atoms that the zero-point terms cover, with those under 50 cm⁻¹ raised to that. The spread is that of the methods with dispersion. It isn't the whole error, since tunnelling, other paths, anharmonic motion and the other atoms' entropy are left out. None is given where a barrier is too low for the theory, or from a molecule that the method binds by under 3kT. They haven't been checked against measurements, and aren't rates of growth or etching.", "tables": [{"of": "From the surface before the step over saddle 2. The products lie above this saddle, so the whole step can be far slower.", "rates": [{"celsius": 25, "log10_per_second": {"r²SCAN+rVV10": -33.9, "CCSD(T) on a cluster": -32.8, "HSE06-D3(BJ)": -32.9, "rev-vdW-DF2": -26.9, "RPBE": -24.9, "ωB97M-V on a cluster": -28.6}, "spread_in_decades": 7.0}, {"celsius": 250, "log10_per_second": {"r²SCAN+rVV10": -13.2, "CCSD(T) on a cluster": -12.5, "HSE06-D3(BJ)": -12.6, "rev-vdW-DF2": -9.2, "RPBE": -8.1, "ωB97M-V on a cluster": -10.1}, "spread_in_decades": 4.0}, {"celsius": 600, "log10_per_second": {"r²SCAN+rVV10": -2.1, "CCSD(T) on a cluster": -1.7, "HSE06-D3(BJ)": -1.8, "rev-vdW-DF2": 0.3, "RPBE": 0.9, "ωB97M-V on a cluster": -0.3}, "spread_in_decades": 2.4}]}, {"of": "Backwards from the path's end over saddle 2.", "rates": [{"celsius": 25, "log10_per_second": {"r²SCAN+rVV10": 10.5, "CCSD(T) on a cluster": 10.8, "HSE06-D3(BJ)": 11.0, "rev-vdW-DF2": 11.2, "RPBE": null, "ωB97M-V on a cluster": 10.9}, "spread_in_decades": 0.7}, {"celsius": 250, "log10_per_second": {"r²SCAN+rVV10": 11.6, "CCSD(T) on a cluster": 11.8, "HSE06-D3(BJ)": 11.9, "rev-vdW-DF2": 12.0, "RPBE": null, "ωB97M-V on a cluster": 11.9}, "spread_in_decades": 0.4}, {"celsius": 600, "log10_per_second": {"r²SCAN+rVV10": 12.2, "CCSD(T) on a cluster": null, "HSE06-D3(BJ)": null, "rev-vdW-DF2": null, "RPBE": null, "ωB97M-V on a cluster": null}}]}]}, "notes": ["Where two minima follow each other on the path, the saddle between them wasn't located. They can differ in conformation or in bonding.", "A separate search over sites and conformers found no product of this equation alone that lies more than 0.05 eV below this path's.", "The first search's path had its top at +2.88 eV from the surface before the step in r²SCAN+rVV10, and a saddle at which none of the step's bonds was clearly changing. So the search was repeated from another seed. That gave a path whose saddles and end reach +2.93 eV, and whose reaction energy, with any further reactions, is +3.11 eV. It was less sound or not clearly better, so this record gives the first. The first's reaction energy is +3.11 eV."], "states": {"about": "All of these are r²SCAN+rVV10's, unless a key names another method. An atom's number is its place in the cell, and a bonded neighbour is any atom within about 1.3 times the sum of the covalent radii, which at a saddle can be a mere contact. Energies count from the surface before the step, with any arriving gas far away. An imaginary wavenumber is from DFT's curvature along a direction that the optimiser's model gave, so its size is roughly a lower limit. A slab's gap and edges are those of the whole thin slab at its k-points, surface states and underside included, so they aren't the material's own. Those points omit Γ, so they can overstate even the slab's gap, and serve only to compare states. Where a molecule has no bound empty level, its LUMO is a state of its box. The dipole is the whole cell's, and is positive where its positive end is on top. Bader's charges are left out where their basins were doubtful, and on a slab with covalent bonds between like atoms, where their signs can mislead. Hirshfeld's are on another scale, and are usually several times smaller. ", "in_order": [{"state": "the surface before the step", "is": "a minimum", "energy_eV": 0.0, "lengths_Å": {"Ge46–F73": 3.29, "Si72–F73": 1.58, "Si72–Ge46": 2.35}, "bonded_neighbours_Å": {"Ge46": "Si72 2.35, Ge39 2.44, Ge40 2.44, Ge37 2.44", "Si72": "F74 1.58, F75 1.58, F73 1.58, Ge46 2.35", "F73": "Si72 1.58"}, "hirshfeld_charges_e": {"Ge46": -0.02, "Si72": 0.48, "F73": -0.18}, "gap_eV": {"r²SCAN+rVV10": 1.49, "HSE06-D3(BJ)": 1.82}, "band_edges_from_the_vacuum_eV": {"r²SCAN+rVV10": {"highest_filled": -5.08, "lowest_empty": -3.59}, "HSE06-D3(BJ)": {"highest_filled": -5.27, "lowest_empty": -3.45}}, "dipole_e_Å": -0.27}, {"state": "the path's start", "is": "a minimum", "energy_eV": 0.0, "lengths_Å": {"Ge46–F73": 3.3, "Si72–F73": 1.58, "Si72–Ge46": 2.35}}, {"state": "saddle 1", "is": "a saddle", "energy_eV": 2.53, "lengths_Å": {"Ge46–F73": 2.01, "Si72–F73": 1.82, "Si72–Ge46": 2.99}, "angles_deg": {"Si72–F73–Ge46": 103, "Si72–Ge46–F73": 36}, "bonded_neighbours_Å": {"Ge46": "F73 2.01, Ge39 2.43, Ge40 2.43, Ge37 2.44", "Si72": "F75 1.61, F74 1.62, F73 1.82", "F73": "Si72 1.82, Ge46 2.01"}, "hirshfeld_charges_e": {"Ge46": 0.15, "Si72": 0.29, "F73": -0.14}, "gap_eV": {"r²SCAN+rVV10": 1.43, "HSE06-D3(BJ)": 1.77}, "dipole_e_Å": -0.59}, {"state": "intermediate 1", "is": "a minimum", "energy_eV": 2.38, "lengths_Å": {"Ge46–F73": 1.94, "Si72–F73": 1.88, "Si72–Ge46": 3.43}}, {"state": "intermediate 2", "is": "a minimum", "energy_eV": 2.38, "lengths_Å": {"Ge46–F73": 1.94, "Si72–F73": 1.88, "Si72–Ge46": 3.44}}, {"state": "saddle 2", "is": "a saddle", "energy_eV": 2.88, "lengths_Å": {"Ge46–F73": 1.78, "Si72–F73": 2.97, "Si72–Ge46": 4.41}, "angles_deg": {"Si72–F73–Ge46": 135, "Si72–Ge46–F73": 28}, "bonded_neighbours_Å": {"Ge46": "F73 1.78, Ge39 2.44, Ge40 2.44, Ge37 2.44", "Si72": "F74 1.61, F75 1.61", "F73": "Ge46 1.78"}, "hirshfeld_charges_e": {"Ge46": 0.17, "Si72": 0.39, "F73": -0.24}, "gap_eV": {"r²SCAN+rVV10": 1.48, "HSE06-D3(BJ)": 1.81}, "dipole_e_Å": -0.27}, {"state": "the path's end", "is": "a minimum", "energy_eV": 2.72, "lengths_Å": {"Ge46–F73": 1.77, "Si72–F73": 4.66, "Si72–Ge46": 5.52}, "bonded_neighbours_Å": {"Ge46": "F73 1.77, Ge40 2.43, Ge39 2.44, Ge37 2.44", "Si72": "F75 1.62, F74 1.62", "F73": "Ge46 1.77"}, "hirshfeld_charges_e": {"Ge46": 0.17, "Si72": 0.33, "F73": -0.26}, "gap_eV": {"r²SCAN+rVV10": 1.48, "HSE06-D3(BJ)": 1.81}, "dipole_e_Å": -0.35}, {"state": "the surface after the step", "is": "a minimum", "lengths_Å": {"Ge46–F73": 1.77}, "bonded_neighbours_Å": {"Ge46": "F73 1.77, Ge40 2.44, Ge39 2.44, Ge37 2.44", "F73": "Ge46 1.77"}, "hirshfeld_charges_e": {"Ge46": 0.17, "F73": -0.26}, "gap_eV": {"r²SCAN+rVV10": 1.48, "HSE06-D3(BJ)": 1.81}, "band_edges_from_the_vacuum_eV": {"r²SCAN+rVV10": {"highest_filled": -4.99, "lowest_empty": -3.5}, "HSE06-D3(BJ)": {"highest_filled": -5.17, "lowest_empty": -3.36}}, "dipole_e_Å": -0.22}, {"state": "the leaving gas", "is": "a molecule of SiF₂", "bonded_neighbours_Å": {"Si72": "F75 1.60, F74 1.60"}, "hirshfeld_charges_e": {"Si72": 0.41}, "homo_lumo_gap_eV": {"r²SCAN+rVV10": 4.47, "HSE06-D3(BJ)": 5.39}}]}, "structures": {"about": "Positions in Å of the reacting groups and the atoms that hold them, with the vacuum along +z. The minima and saddles are r²SCAN+rVV10's. The slab is periodic in its plane, so two bonded atoms may be printed a cell apart.", "the path's start": "Ge37 1.99 8.07 14.05; Ge39 4.01 4.59 14.05; Ge40 6.02 8.07 14.05; Ge46 4.01 6.91 14.80; Si72 3.98 6.90 17.15; F73 5.33 6.34 17.77; F74 3.78 8.35 17.76; F75 2.81 6.01 17.72", "saddle 1": "Ge37 1.98 8.10 14.13; Ge39 4.01 4.56 14.03; Ge40 6.07 8.12 14.03; Ge46 4.05 6.91 14.63; Si72 3.18 7.46 17.44; F73 4.57 6.69 16.56; F74 3.97 8.86 17.66; F75 3.48 6.70 18.83", "saddle 2": "Ge37 1.97 8.09 14.06; Ge39 4.00 4.58 14.05; Ge40 6.03 8.10 14.06; Ge46 4.00 6.92 14.74; Si72 6.09 6.71 18.62; F73 4.00 6.90 16.52; F74 6.06 8.24 18.14; F75 7.65 6.58 19.00", "the path's end": "Ge37 1.98 8.09 14.05; Ge39 4.00 4.58 14.06; Ge40 6.01 8.11 14.06; Ge46 4.00 6.92 14.75; Si72 8.37 7.68 18.04; F73 4.03 6.92 16.52; F74 7.87 9.12 17.49; F75 9.94 7.81 17.67"}, "notes_on_the_results": {"doubts": ["At saddle 2 none of the step's own bonds is clearly forming or breaking: each is either well beyond a bond's length or little changed by the unstable mode, in which Si72 moves most. So it's either a very loose saddle or that of another motion on the way, such as a group's turning. Values that rest on it are this path's, and a better path may lie lower."]}, "run_times": ["relaxations with the learned potential PET-MAD and D3(BJ) (75 atoms): 38 s on 8 vCPUs (AMD EPYC).", "search for the step's paths with the learned potential PET-MAD and D3(BJ), 2 runs (75 atoms): 2,870 to 3,409 s each on 16 vCPUs (AMD EPYC).", "starts for a second search with the learned potential PET-MAD and D3(BJ), 2 runs (75 atoms): 215 to 312 s each on 8 vCPUs (AMD EPYC).", "searches for saddles and their ends with a learned potential, and not DFT, 2 runs (75 atoms): 39 to 42 s each on one shared H100.", "single points on a second search's paths with the learned potential PET-MAD and D3(BJ), 2 runs (75 atoms): 44 to 56 s each on 4 vCPUs (AMD EPYC).", "search for the lowest product with the learned potential PET-MAD and D3(BJ) (75 atoms): 85 s on 16 vCPUs (Intel Xeon).", "first guesses at the step's saddles with the learned potential PET-MAD and D3(BJ) (75 atoms): 174 s on 16 vCPUs (Intel Xeon).", "relaxations with a learned potential, and not DFT (72 atoms): 11 s on one shared H100.", "checks of the proposed structures with the learned potential PET-MAD and D3(BJ) (75 atoms): 32 s on 8 vCPUs (AMD EPYC).", "single points of a molecule or a capped cluster in HSE06-D3(BJ), ωB97M-V, r²SCAN+rVV10, in a triple-zeta basis, in PySCF, 4 runs (17 atoms): 115 to 140 s each on 16 vCPUs (AMD EPYC).", "CCSD(T) of a molecule or a capped cluster in a triple-zeta basis, with MP2 in a quadruple-zeta one, in PySCF, in which at least one calculation stopped for want of memory, 4 runs (17 atoms): 56 to 120 s each on 16 vCPUs (AMD EPYC).", "CCSD(T) of a molecule or a capped cluster in a triple-zeta basis, with MP2 in a quadruple-zeta one, in PySCF, 4 runs (17 atoms): 1,363 to 2,085 s each on 32 vCPUs (AMD EPYC, Intel Xeon).", "single points of a molecule or a capped cluster in HSE06-D3(BJ), ωB97M-V, r²SCAN+rVV10, in a triple-zeta basis, in PySCF, 2 runs (3 to 14 atoms): 20 to 117 s each on 8 vCPUs (Intel Xeon).", "CCSD(T) of a molecule or a capped cluster in a triple-zeta basis, with MP2 in a quadruple-zeta one, in PySCF (14 atoms): 475 s on 16 vCPUs (AMD EPYC).", "CCSD(T) of a molecule or a capped cluster in a triple-zeta basis, with MP2 in a quadruple-zeta one, in PySCF (3 atoms): 13 s on 8 vCPUs (Intel Xeon)."]}